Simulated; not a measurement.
{"formula": "FrVS2", "space_group": "C2/c", "property": "relaxed structure and formation energy", "method": {"name": "r²SCAN+rVV10", "program": "dft", "known_error": "On compounds with a large volume per atom in our tests, it missed measured formation enthalpies by 0.06 eV per atom and volumes by 1.7% on average."}, "notes": ["DFT took every step of the relaxation. No distortion of lower symmetry was looked for, except any that an order of spins or orbitals brings, so the crystal may be unstable against one.", "The values with spin–orbit coupling rest on a further run, with no atom moved. All the others leave it out.", "The hull is built from a list of measured and predicted phases of these elements, in the same method. Most of those were relaxed by a learned potential and then loosely by DFT, which in a few left the potential's cell as it was.", "Our list of phases has no other structure of this formula, so none was compared.", "Nearly all the compounds of Fr from which the hull is built are copies of like elements' compounds, so a missing competing phase is likelier than usual.", "Francium has no stable isotope, so this crystal is radioactive."], "caution": "Some of these results are doubtful; see the notes after them.", "values": {"formation_energy_eV_per_atom": -1.315, "energy_above_hull_meV_per_atom": 61, "band_gap_eV": 0.4, "gap_is_direct": false, "least_direct_gap_eV": 0.54, "density_g_per_cm3": 4.61, "volume_Å3_per_atom": 30.42, "magnetic_order": "none", "list_of_orders": [{"order": "no moments", "energy_meV_per_magnetic_atom": 0}, {"order": "parallel spins (0.6 μB on V)", "energy_meV_per_magnetic_atom": 48}], "formation_energy_with_spin_orbit_eV_per_atom": -1.316, "band_gap_with_spin_orbit_eV": 0.4, "least_direct_gap_with_spin_orbit_eV": 0.54, "dimensions_of_bonding": 3, "is_polar": false, "nearest_neighbours_Å": {"V–S": 2.23, "Fr–S": 3.63}, "neighbours": {"Fr": "8 S at 3.63 to 3.85 Å", "V": "4 S (2 at 2.23 and 2 at 2.24 Å) and 2 V at 2.78 Å [VS₄ tetrahedron, angles 103 to 115°]", "S": "2 V at 2.23 and 2.24 Å (77° apart) and 4 Fr at 3.63 to 3.85 Å"}, "lowest_mixture_of_other_formulas": [{"formula": "Fr3VS4", "space_group": "Pnma", "share_of_atoms": 0.667, "formation_energy_eV_per_atom": -1.396, "structure_is_by_analogy": true}, {"formula": "VS", "space_group": "P6_3/mmc", "share_of_atoms": 0.333, "formation_energy_eV_per_atom": -1.338, "structure_is_from": "the Materials Project"}], "energy_above_that_mixture_meV_per_atom": 61}, "structure": {"cell": {"a": 7.487, "b": 12.547, "c": 5.563, "beta": 111.36}, "sites": [["Fr", "4e", 0, 0.1522, 0.25], ["V", "4e", 0, 0.5015, 0.25], ["S", "8f", 0.1797, 0.4026, 0.0914]], "relaxed_in": "r²SCAN+rVV10", "before_relaxation": {"source": "a guess, made by putting other elements into another crystal's structure, with its cell estimated from like compounds, by learned potentials and a fit to DFT's volumes", "space_group": "C2/c", "cell": {"a": 7.623, "b": 12.805, "c": 5.683, "beta": 111.33}, "sites": [["Fr", "4e", 0, 0.152, 0.25], ["V", "4e", 0, 0.5019, 0.25], ["S", "8f", 0.1803, 0.404, 0.0918]]}}, "notes_on_the_results": {"notes": ["With a gap as narrow as this crystal's, r²SCAN+rVV10 can put the wrong valley lowest, as it does in Ge.", "Through its 4 S, V shares edges with 2 V. That count leaves out Fr.", "The formation energy is relative to bcc Fr (a calculated form, as the solid has never been made), bcc V and orthorhombic S₈.", "The relaxed crystal is itself among the listed phases, one built by analogy with a form of CsVS₂.", "This is the lowest state found from three collinear starts. The list's distances and energies, per V, are from rougher runs with fewer k-points, on the structure relaxed from parallel spins. In the list, the state at +48 is a metal.", "The band gap is indirect, from a point near k = (0.18, 1, −0.39) to the zone-boundary point k = (0.5, 0.5, 0). The least direct gap lies at Γ. Here k is in the reciprocal axes of the conventional cell.", "In r²SCAN+rVV10, a gap as narrow as this crystal's is often half the real one, or less."]}, "run_times": {"relaxation_and_ground_state": ["r²SCAN+rVV10 single point, 7 runs (8 atoms): from 16 s (48 k-points, light settings) to 9.9 min (36 k-points, spin-polarised) on 4 vCPUs (Intel Xeon), summing to 19 min.", "r²SCAN+rVV10 relaxation, with its SCF unconverged (8 atoms, 150 k-points, spin-polarised, 2 steps): 2.1 min on 16 vCPUs (AMD EPYC).", "r²SCAN+rVV10 relaxation, 2 runs (8 atoms, 150 k-points, spin-polarised, 8 steps): 5.5 to 14 min each on 16 vCPUs (Intel Xeon).", "r²SCAN+rVV10 single point with band energies (8 atoms, 96 k-points, bands at 176 k-points): 23 s on 16 vCPUs (Intel Xeon).", "r²SCAN+rVV10 single point with band energies (8 atoms, 96 k-points, bands at 25 k-points): 26 s on 4 vCPUs (Intel Xeon).", "r²SCAN+rVV10+SOC single point with band energies (8 atoms, 48 k-points, bands at 13 k-points): 45 s on 16 vCPUs (Intel Xeon).", "Together these used 7.3 vCPU-hours."]}}